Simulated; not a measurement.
{"material": "amorphous SiO₂/largely crystalline HfO₂ with an oxide layer of 50% B and 50% Ca", "family": "dipole layers between amorphous silica and largely crystalline hafnia", "design": {"dopant": "Ca", "codopant": "B", "share": 50}, "added_cations_1e14_per_cm2": {"B": 3.63, "Ca": 3.63}, "method": "Learned potentials made this structure. NEP89 quenched the two films, and PET-MAD relaxed them, and then, with every mass set to 25 u, melted the middle of the stack at 5000 K, held it at 3200 K for 4.5 ps, cooled it to 1400 K in 9 ps and then to 100 K, and relaxed it. r²SCAN at 500 eV (PAW, Γ point, dipole correction) then relaxed it for up to 12 steps, towards 0.12 eV/Å. Atoms tagged 0 stayed where the potentials put them, and those tagged 2 moved as one body. The undoped stacks' and crystalline oxides' values were calculated beforehand in the DFT code, with the same PAW files. A threshold shift is the vacuum step of a blank, which is the same stack with a layer of HfO₂, less this stack's.", "check_against_measurements": "This method missed its check: for six elements, differences between mean shifts were 0.32 V off, where 0.25 was allowed and predicting no change gives 0.44. That supports a large change's direction, and not its size. The other quantities are unchecked. No measured shift was compared for B. No measured shift was compared for Ca.", "limits": "There is no silicon channel, gate metal or fixed charge, and the layer was put at the interface by hand. The potentials have no explicit long-range electrostatics. PET-MAD's energies favour large dipoles more than r²SCAN's do, so it probably exaggerates differences between layers. The slab's free faces can set its gap. The melt's height is fixed by an assumed volume for each oxide, which the added thickness mostly repeats.", "note": "This is one small glass. Its step scatters from glass to glass by 0.6 to 1.2 V, depending on the layer, so only the mean of many is a prediction. A state's shares are as the DFT code divides it among the atoms, and another division would give other shares.", "zero_of_the_shifts": "The blank only adds HfO₂ to HfO₂, which should shift nothing, yet its vacuum step lies 0.26 ± 0.05 V from that of the stack with no layer, for an unknown cause. So the zero of these shifts is unsure by about that much, and those from the blank were mostly more negative than the measured ones.", "threshold_shift_of_all_cells_V": {"mean": -0.657, "standard_error": 0.076, "cells": 128, "mean_from_the_stack_with_no_layer": -0.392}, "r2SCAN": {"vacuum_step_hafnia_less_silica_eV": -0.848, "slab_gap_eV": 4.397, "highest_filled_state_shares": {"Si": 0.04, "O": 0.93, "Hf": 0.0, "B": 0.0, "Ca": 0.02}, "lowest_empty_state_shares": {"Si": 0.02, "O": 0.49, "Hf": 0.46, "B": 0.01, "Ca": 0.02}, "threshold_shift_V": -0.984, "largest_force_left_eV_per_angstrom": 0.085, "dopants": {"B": {"effective_coordination_number": 2.95, "oxygen_bond_angstrom": 1.373, "share_of_its_oxygens_on_Si": 0.33, "share_of_its_oxygens_on_Hf": 0.58}, "Ca": {"effective_coordination_number": 4.55, "oxygen_bond_angstrom": 2.321, "share_of_its_oxygens_on_Si": 0.4, "share_of_its_oxygens_on_Hf": 0.6}}, "Si_O_Si_bridges": 41, "oxygens_on_one_Si": 14, "O_O_bonds": 0}, "structure_from_the_learned_potentials": {"cell_angstrom": [10.5, 10.5, 29.0], "elements": "Si O O O O Si O Si O O O O O O O O Si O O O O Si Si O Si Si Si Si O O O O O O O O O Si O O O Si Si O O O Si O Si Si Si Si O O Si O O O O O O O Si Si O O Si Si O Si O O Hf O O O Hf O O Hf O Hf Hf Hf O O O Hf Hf Hf O O O O O O O O O O O Hf O Hf Hf O O O Hf Hf O Hf O Hf O O O O O Hf Hf O O O O O Hf O O O O Hf Hf O Hf O O O O O O O Hf Hf B B B O B O O O O Ca Ca O Ca O O Ca O O", "tags": "111110011001101000000000011101110111111111001001100110110110101100000001212111111121211212121212122122221121111111212222212221112212211122221222111111111111111111", "positions_angstrom": [[1.678, 10.456, 11.771], [6.417, 4.294, 11.824], [8.322, 0.028, 13.24], [3.068, 7.372, 12.512], [4.13, 0.364, 10.32], [8.188, 0.898, 6.946], [1.486, 5.811, 5.297], [4.5, 0.948, 11.762], [9.51, 1.58, 17.848], [5.612, 6.841, 7.294], [10.018, 4.666, 8.556], [8.382, 1.575, 11.192], [8.087, 8.265, 18.202], [2.063, 1.444, 7.917], [8.327, 9.531, 10.77], [3.98, 1.221, 5.968], [5.26, 0.381, 6.539], [0.76, 6.857, 7.612], [5.217, 0.581, 8.14], [10.128, 4.132, 6.05], [8.543, 2.496, 7.273], [6.962, 6.324, 8.092], [1.515, 7.2, 6.206], [6.756, 0.891, 6.134], [4.861, 9.972, 9.248], [4.511, 6.617, 12.667], [9.966, 1.887, 11.063], [5.959, 1.919, 15.219], [9.312, 0.175, 5.972], [4.446, 2.547, 11.905], [7.881, 6.377, 11.612], [4.263, 5.014, 13.079], [3.102, 7.544, 6.42], [0.409, 0.961, 12.044], [7.521, 1.463, 15.311], [4.981, 0.651, 15.04], [6.17, 9.289, 9.824], [10.479, 3.547, 13.298], [1.602, 10.341, 10.137], [10.42, 1.698, 9.518], [6.67, 5.44, 9.405], [8.784, 1.07, 14.393], [1.259, 4.335, 6.01], [4.125, 8.691, 8.555], [1.298, 5.774, 9.936], [7.865, 5.227, 7.227], [2.407, 1.551, 6.287], [6.062, 0.443, 12.023], [7.281, 9.519, 18.844], [0.943, 5.465, 8.433], [9.067, 4.085, 7.305], [7.673, 9.182, 9.278], [0.953, 6.381, 15.195], [0.387, 9.993, 7.836], [7.679, 0.203, 11.76], [9.92, 0.333, 15.255], [1.448, 0.438, 5.591], [9.412, 2.512, 13.929], [5.522, 7.34, 13.633], [7.754, 7.709, 8.525], [10.219, 3.41, 11.655], [8.077, 10.421, 8.291], [6.558, 5.719, 10.992], [5.183, 3.73, 12.722], [0.643, 8.482, 5.654], [5.111, 9.277, 6.215], [0.287, 9.986, 6.213], [4.492, 8.036, 7.098], [2.027, 2.975, 5.553], [0.948, 0.635, 8.837], [1.867, 4.512, 7.513], [3.096, 0.446, 12.47], [8.402, 9.69, 22.164], [8.489, 6.227, 20.072], [4.521, 9.683, 23.651], [8.742, 2.625, 20.003], [1.902, 9.633, 18.358], [5.856, 3.055, 14.047], [3.266, 2.47, 20.081], [9.53, 4.662, 19.23], [8.381, 9.755, 20.072], [0.995, 6.304, 17.287], [0.567, 0.929, 23.262], [4.032, 9.683, 15.986], [7.286, 0.941, 21.881], [0.507, 6.306, 19.329], [7.078, 0.271, 17.868], [5.818, 0.936, 23.275], [4.299, 7.906, 19.49], [3.159, 6.174, 22.17], [1.1, 3.029, 15.839], [1.712, 9.676, 23.689], [6.085, 2.185, 19.55], [4.521, 6.178, 23.652], [5.783, 9.405, 19.55], [1.713, 6.174, 23.689], [1.495, 1.173, 18.393], [6.966, 6.19, 23.703], [1.716, 2.675, 23.688], [10.008, 5.104, 17.32], [4.571, 4.434, 21.687], [0.569, 7.927, 23.266], [4.567, 0.931, 21.69], [0.568, 4.427, 23.265], [4.401, 4.325, 16.656], [0.384, 9.773, 19.685], [4.524, 2.686, 23.644], [1.854, 10.246, 16.309], [0.59, 1.349, 16.61], [9.689, 8.022, 19.428], [10.053, 5.103, 13.592], [4.586, 0.927, 19.532], [3.03, 8.001, 17.915], [7.48, 2.248, 18.178], [9.814, 0.941, 21.678], [0.736, 3.396, 19.502], [9.818, 7.935, 21.682], [4.571, 7.926, 21.693], [9.771, 9.69, 23.636], [5.818, 4.436, 23.277], [8.404, 6.19, 22.17], [3.362, 6.143, 20.082], [7.289, 7.938, 21.885], [6.967, 2.688, 23.697], [6.964, 9.688, 23.694], [3.229, 9.682, 20.038], [2.636, 4.316, 19.418], [4.476, 4.076, 18.568], [2.04, 0.926, 21.874], [9.772, 6.185, 23.643], [7.733, 4.217, 18.289], [8.402, 2.691, 22.166], [3.157, 9.677, 22.172], [9.464, 7.264, 14.326], [10.436, 1.429, 19.703], [5.48, 5.922, 16.188], [9.816, 4.438, 21.681], [2.045, 7.925, 21.88], [7.289, 4.443, 21.886], [2.041, 4.426, 21.875], [3.946, 0.18, 17.757], [9.774, 2.686, 23.638], [5.82, 7.934, 23.279], [3.157, 2.678, 22.167], [2.564, 8.396, 13.235], [2.048, 3.295, 14.884], [10.336, 6.251, 14.425], [2.92, 8.741, 14.488], [5.508, 7.047, 16.994], [1.442, 9.079, 12.64], [5.368, 8.308, 16.483], [5.579, 6.832, 18.37], [5.799, 2.725, 16.634], [7.434, 6.484, 13.918], [9.97, 5.715, 11.035], [2.515, 4.982, 17.462], [6.17, 4.883, 19.745], [3.337, 3.428, 15.208], [0.374, 8.279, 17.571], [0.48, 8.821, 15.086], [5.164, 6.532, 11.166], [1.556, 3.35, 13.584]]}, "structure_after_r2SCAN": {"cell_angstrom": [10.5, 10.5, 29.0], "elements": "Si O O O O Si O Si O O O O O O O O Si O O O O Si Si O Si Si Si Si O O O O O O O O O Si O O O Si Si O O O Si O Si Si Si Si O O Si O O O O O O O Si Si O O Si Si O Si O O Hf O O O Hf O O Hf O Hf Hf Hf O O O Hf Hf Hf O O O O O O O O O O O Hf O Hf Hf O O O Hf Hf O Hf O Hf O O O O O Hf Hf O O O O O Hf O O O O Hf Hf O Hf O O O O O O O Hf Hf B B B O B O O O O Ca Ca O Ca O O Ca O O", "tags": "111110011001101000000000011101110111111111001001100110110110101100000001212111111121211212121212122122221121111111212222212221112212211122221222111111111111111111", "positions_angstrom": [[1.646, 10.405, 11.764], [6.356, 4.213, 11.788], [8.288, -0.009, 13.244], [2.996, 7.288, 12.544], [4.123, 0.356, 10.317], [8.188, 0.898, 6.946], [1.486, 5.811, 5.297], [4.469, 0.911, 11.774], [9.404, 1.466, 17.904], [5.612, 6.841, 7.294], [10.018, 4.666, 8.556], [8.358, 1.55, 11.188], [7.903, 8.056, 18.275], [2.063, 1.444, 7.917], [8.322, 9.513, 10.774], [3.98, 1.221, 5.968], [5.26, 0.381, 6.539], [0.76, 6.857, 7.612], [5.217, 0.581, 8.14], [10.128, 4.132, 6.05], [8.543, 2.496, 7.273], [6.962, 6.324, 8.092], [1.515, 7.2, 6.206], [6.756, 0.891, 6.134], [4.861, 9.972, 9.248], [4.459, 6.569, 12.692], [9.946, 1.847, 11.061], [5.886, 1.839, 15.239], [9.312, 0.175, 5.972], [4.38, 2.504, 11.926], [7.838, 6.304, 11.668], [4.262, 4.969, 13.122], [3.102, 7.544, 6.42], [0.374, 0.908, 12.039], [7.453, 1.382, 15.336], [4.9, 0.566, 15.091], [6.17, 9.29, 9.817], [10.439, 3.47, 13.313], [1.594, 10.328, 10.127], [10.407, 1.686, 9.515], [6.658, 5.453, 9.41], [8.728, 1.016, 14.422], [1.259, 4.335, 6.01], [4.125, 8.691, 8.555], [1.284, 5.767, 9.94], [7.865, 5.227, 7.227], [2.407, 1.551, 6.287], [6.038, 0.417, 12.032], [7.122, 9.342, 18.892], [0.943, 5.465, 8.433], [9.067, 4.085, 7.305], [7.675, 9.18, 9.277], [0.844, 6.267, 15.284], [0.387, 9.993, 7.836], [7.654, 0.182, 11.763], [9.856, 0.271, 15.288], [1.448, 0.438, 5.591], [9.354, 2.453, 13.941], [5.435, 7.356, 13.644], [7.754, 7.709, 8.525], [10.206, 3.36, 11.668], [8.077, 10.421, 8.291], [6.524, 5.664, 11.011], [5.152, 3.672, 12.736], [0.643, 8.482, 5.654], [5.111, 9.277, 6.215], [0.287, 9.986, 6.213], [4.492, 8.036, 7.098], [2.027, 2.975, 5.553], [0.948, 0.635, 8.837], [1.867, 4.512, 7.513], [3.066, 0.379, 12.467], [8.226, 9.513, 22.242], [8.32, 6.042, 20.146], [4.346, 9.506, 23.728], [8.586, 2.442, 20.071], [1.726, 9.447, 18.429], [5.812, 2.95, 14.043], [3.107, 2.301, 20.159], [9.386, 4.482, 19.302], [8.199, 9.563, 20.141], [0.86, 6.143, 17.367], [0.392, 0.752, 23.339], [3.913, 9.609, 16.035], [7.111, 0.764, 21.959], [0.332, 6.143, 19.393], [7.022, 0.085, 17.89], [5.643, 0.759, 23.352], [4.133, 7.737, 19.57], [2.983, 5.997, 22.248], [1.097, 2.853, 15.885], [1.537, 9.499, 23.766], [5.937, 1.96, 19.572], [4.346, 6.001, 23.73], [5.613, 9.247, 19.57], [1.538, 5.996, 23.767], [1.366, 0.996, 18.497], [6.791, 6.013, 23.78], [1.541, 2.498, 23.766], [9.913, 4.891, 17.39], [4.396, 4.256, 21.765], [0.394, 7.75, 23.343], [4.392, 0.754, 21.767], [0.393, 4.249, 23.342], [4.296, 4.228, 16.742], [0.205, 9.596, 19.749], [4.349, 2.508, 23.722], [1.734, 10.103, 16.392], [0.502, 1.231, 16.701], [9.504, 7.844, 19.496], [10.043, 5.03, 13.591], [4.403, 0.766, 19.617], [2.849, 7.814, 18.01], [7.344, 2.07, 18.216], [9.639, 0.764, 21.755], [0.596, 3.231, 19.579], [9.643, 7.758, 21.76], [4.396, 7.749, 21.77], [9.596, 9.513, 23.713], [5.642, 4.259, 23.354], [8.229, 6.012, 22.248], [3.205, 5.97, 20.157], [7.114, 7.761, 21.962], [6.792, 2.51, 23.774], [6.788, 9.51, 23.772], [3.055, 9.503, 20.104], [2.507, 4.145, 19.489], [4.346, 3.887, 18.641], [1.865, 0.749, 21.951], [9.597, 6.007, 23.721], [7.591, 4.044, 18.362], [8.227, 2.513, 22.244], [2.982, 9.5, 22.249], [9.448, 7.198, 14.266], [10.284, 1.259, 19.781], [5.365, 5.82, 16.219], [9.64, 4.261, 21.759], [1.869, 7.748, 21.958], [7.113, 4.266, 21.964], [1.865, 4.249, 21.953], [3.812, 0.039, 17.814], [9.599, 2.509, 23.715], [5.644, 7.756, 23.357], [2.981, 2.501, 22.244], [2.488, 8.33, 13.24], [2.012, 3.179, 14.92], [10.292, 6.166, 14.427], [2.792, 8.678, 14.508], [5.353, 6.928, 17.052], [1.396, 9.018, 12.605], [5.196, 8.195, 16.558], [5.393, 6.673, 18.42], [5.713, 2.635, 16.657], [7.35, 6.544, 13.981], [9.989, 5.72, 11.112], [2.398, 4.842, 17.539], [6.037, 4.723, 19.816], [3.299, 3.368, 15.23], [0.196, 8.114, 17.626], [0.4, 8.723, 15.14], [5.13, 6.476, 11.2], [1.507, 3.259, 13.628]]}, "run_times": ["melt and quench of 2 cells with the learned potential PET-MAD, 64 runs (162 atoms): 2,116 to 6,489 s each on 4 vCPUs (AMD EPYC, Intel Xeon).", "r²SCAN relaxation, 128 runs (162 atoms): 113 to 1,052 s each on 16 vCPUs (AMD EPYC, Intel Xeon).", "HSE06 single point, 4 runs (162 atoms): 430 to 796 s each on 16 vCPUs (AMD EPYC, Intel Xeon)."]}